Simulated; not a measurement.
{"material": "amorphous SiO₂/largely crystalline HfO₂ with an oxide layer of 75% Ti and 25% Nb", "family": "dipole layers between amorphous silica and largely crystalline hafnia", "design": {"dopant": "Ti", "codopant": "Nb", "share": 25}, "added_cations_1e14_per_cm2": {"Nb": 1.81, "Ti": 5.44}, "method": "Learned potentials made this structure. NEP89 quenched the two films, and PET-MAD relaxed them, and then, with every mass set to 25 u, melted the middle of the stack at 5000 K, held it at 3200 K for 4.5 ps, cooled it to 1400 K in 9 ps and then to 100 K, and relaxed it. r²SCAN at 500 eV (PAW, Γ point, dipole correction) then relaxed it for up to 12 steps, towards 0.12 eV/Å. Atoms tagged 0 stayed where the potentials put them, and those tagged 2 moved as one body. The undoped stacks' and crystalline oxides' values were calculated beforehand in the DFT code, with the same PAW files. A threshold shift is the vacuum step of a blank, which is the same stack with a layer of HfO₂, less this stack's.", "check_against_measurements": "This method missed its check: for six elements, differences between mean shifts were 0.32 V off, where 0.25 was allowed and predicting no change gives 0.44. That supports a large change's direction, and not its size. The other quantities are unchecked. No measured shift was compared for Nb. Measured with Ti alone, in other stacks: about +0.25 V for 1 nm of its oxide (Maeng et al., Applied Physics Letters 96, 082905, 2010).", "limits": "There is no silicon channel, gate metal or fixed charge, and the layer was put at the interface by hand. The potentials have no explicit long-range electrostatics. PET-MAD's energies favour large dipoles more than r²SCAN's do, so it probably exaggerates differences between layers. The slab's free faces can set its gap. The melt's height is fixed by an assumed volume for each oxide, which the added thickness mostly repeats.", "note": "This is one small glass. Its step scatters from glass to glass by 0.6 to 1.2 V, depending on the layer, so only the mean of many is a prediction. A state's shares are as the DFT code divides it among the atoms, and another division would give other shares.", "zero_of_the_shifts": "The blank only adds HfO₂ to HfO₂, which should shift nothing, yet its vacuum step lies 0.26 ± 0.05 V from that of the stack with no layer, for an unknown cause. So the zero of these shifts is unsure by about that much, and those from the blank were mostly more negative than the measured ones. This layer's mean shift is negative from the blank and positive from the stack with no layer, so the calculation doesn't show which way it moves a threshold.", "threshold_shift_of_all_cells_V": {"mean": -0.107, "standard_error": 0.066, "cells": 125, "mean_from_the_stack_with_no_layer": 0.155}, "r2SCAN": {"vacuum_step_hafnia_less_silica_eV": -1.113, "slab_gap_eV": 2.893, "highest_filled_state_shares": {"Si": 0.0, "O": 0.95, "Hf": 0.04, "Ti": 0.0, "Nb": 0.0}, "lowest_empty_state_shares": {"Si": 0.01, "O": 0.21, "Hf": 0.02, "Ti": 0.55, "Nb": 0.21}, "threshold_shift_V": 0.261, "largest_force_left_eV_per_angstrom": 0.093, "dopants": {"Nb": {"effective_coordination_number": 5.02, "oxygen_bond_angstrom": 1.94, "share_of_its_oxygens_on_Si": 0.36, "share_of_its_oxygens_on_Hf": 0.27}, "Ti": {"effective_coordination_number": 4.35, "oxygen_bond_angstrom": 1.89, "share_of_its_oxygens_on_Si": 0.18, "share_of_its_oxygens_on_Hf": 0.79}}, "Si_O_Si_bridges": 43, "oxygens_on_one_Si": 10, "O_O_bonds": 0}, "structure_from_the_learned_potentials": {"cell_angstrom": [10.5, 10.5, 29.0], "elements": "Si O Si O O O O O O Si O O O O Si Si O Si O Si O O O O Si O Si Si O O Si O O Si Si Si O O O Si O Si O O O Si Si Si Si O O O O O O O O O O O Si Si O O Si O O Si O O O O O O O Hf Hf O O Hf O O O Hf O O Hf O Hf O O Hf O Hf O O Hf Hf O O Hf O O Hf O O O O Hf Hf Hf O O O O O Hf O Hf O O O O O O O O Hf Hf O O O Hf Hf Hf O O O O O O Hf Hf O Ti O Nb O Ti O O Ti O Nb O Ti O O O O O O O Ti O O Ti O O", "tags": "0001010000110101000111100111100111110110010100100001100100011101111000111121211111212121212121111122121121212222111221222221121112212212122212221111111111111111111111111", "positions_angstrom": [[9.522, 5.212, 6.36], [1.116, 10.161, 7.571], [8.882, 2.516, 6.354], [0.736, 8.832, 12.867], [2.77, 6.05, 5.528], [7.352, 0.455, 12.954], [8.828, 3.955, 5.577], [6.67, 3.954, 8.926], [2.35, 8.626, 5.646], [1.227, 9.735, 5.981], [0.789, 6.19, 12.952], [8.839, 5.233, 12.584], [7.623, 1.512, 6.086], [4.455, 8.331, 9.966], [9.323, 7.994, 6.3], [3.379, 4.407, 9.106], [2.025, 3.406, 5.266], [4.542, 7.228, 8.811], [2.175, 1.933, 7.316], [3.069, 0.818, 11.161], [6.219, 1.956, 10.789], [0.641, 1.892, 9.327], [4.167, 1.415, 12.271], [5.944, 7.46, 7.992], [6.15, 8.318, 6.612], [3.005, 9.794, 11.645], [9.921, 5.667, 13.678], [9.941, 8.152, 9.412], [2.928, 0.642, 9.516], [8.635, 5.38, 7.728], [1.447, 2.0, 5.859], [8.43, 0.718, 10.622], [5.777, 6.156, 14.136], [7.47, 1.441, 11.696], [9.075, 3.976, 11.622], [1.149, 2.85, 10.553], [1.71, 0.561, 5.138], [4.303, 3.135, 9.484], [5.039, 8.325, 12.457], [3.375, 7.465, 6.096], [9.518, 6.581, 5.518], [5.052, 4.955, 14.96], [7.717, 8.217, 6.192], [4.229, 5.761, 9.459], [3.365, 7.484, 7.722], [2.111, 4.739, 6.242], [1.084, 7.492, 12.0], [8.258, 4.146, 8.703], [6.875, 0.624, 7.253], [3.033, 4.495, 7.537], [9.944, 7.774, 7.806], [3.505, 5.513, 15.196], [0.092, 3.483, 11.572], [5.924, 9.937, 6.705], [8.842, 2.826, 7.951], [10.315, 9.762, 9.567], [4.935, 7.755, 5.641], [0.576, 4.932, 6.74], [10.242, 9.147, 5.612], [0.281, 7.352, 10.551], [8.702, 10.091, 9.549], [5.822, 2.643, 9.379], [5.98, 1.523, 8.245], [8.362, 8.485, 9.833], [3.802, 8.422, 11.426], [8.832, 4.489, 10.131], [8.154, 2.809, 12.2], [1.67, 0.915, 8.468], [10.326, 1.927, 5.982], [8.086, 10.448, 8.098], [2.045, 4.099, 9.989], [2.665, 7.302, 11.674], [2.899, 8.631, 18.037], [8.495, 6.492, 20.143], [1.287, 4.678, 23.857], [9.742, 3.0, 16.143], [8.292, 6.123, 22.327], [6.364, 1.839, 17.66], [10.335, 7.112, 18.213], [10.083, 8.13, 19.933], [5.733, 4.607, 16.428], [1.234, 0.994, 20.214], [6.535, 2.288, 21.851], [10.238, 2.332, 19.637], [1.281, 2.235, 23.794], [4.449, 3.417, 18.785], [3.036, 3.531, 23.434], [1.302, 6.215, 20.102], [6.537, 3.538, 23.438], [5.006, 7.447, 16.361], [4.79, 9.929, 23.854], [0.873, 5.172, 18.242], [10.034, 7.53, 21.836], [2.991, 7.361, 19.712], [6.472, 9.449, 18.049], [0.992, 8.818, 15.787], [7.876, 0.242, 14.855], [2.971, 10.37, 19.64], [6.54, 10.257, 22.041], [8.293, 9.935, 23.852], [6.347, 2.268, 19.608], [3.04, 5.002, 22.042], [8.074, 6.797, 17.094], [6.481, 8.534, 19.875], [10.037, 10.257, 22.03], [9.479, 4.691, 17.051], [3.035, 2.28, 21.846], [8.248, 1.651, 20.039], [4.79, 0.872, 22.332], [10.04, 8.784, 23.42], [1.288, 0.869, 22.319], [10.029, 2.284, 21.84], [10.009, 1.909, 17.699], [4.455, 8.893, 20.068], [8.421, 9.147, 19.948], [8.288, 2.242, 23.803], [4.79, 6.12, 22.33], [3.081, 5.972, 18.023], [3.042, 8.783, 23.424], [6.55, 7.536, 21.845], [3.044, 7.529, 21.841], [3.042, 10.253, 22.033], [4.784, 4.681, 23.862], [2.59, 3.326, 13.945], [1.487, 8.902, 20.072], [1.29, 7.487, 23.789], [1.601, 3.424, 18.974], [9.801, 7.612, 16.273], [5.097, 5.316, 18.414], [8.3, 7.492, 23.802], [6.539, 5.008, 22.048], [4.852, 0.987, 20.184], [8.288, 0.876, 22.325], [1.289, 6.115, 22.323], [2.822, 7.516, 16.415], [4.783, 2.238, 23.807], [6.911, 4.33, 19.019], [4.795, 7.488, 23.8], [8.289, 4.686, 23.858], [10.039, 5.002, 22.038], [4.56, 6.089, 20.212], [6.545, 8.785, 23.43], [10.036, 3.532, 23.43], [1.291, 9.929, 23.844], [2.986, 2.712, 17.837], [9.938, 0.415, 14.563], [5.143, 7.949, 14.31], [9.754, 4.354, 19.37], [8.324, 5.482, 18.644], [1.865, 1.799, 11.554], [10.461, 4.328, 14.485], [5.913, 2.516, 16.099], [2.476, 0.622, 14.421], [3.865, 1.877, 14.112], [5.578, 1.103, 14.934], [1.842, 4.563, 15.025], [3.964, 2.57, 16.19], [2.876, 0.99, 18.035], [8.539, 9.193, 16.186], [5.235, 3.542, 14.2], [6.466, 9.063, 14.988], [1.19, 6.213, 16.204], [1.487, 3.573, 16.505], [0.98, 9.954, 14.35], [6.309, 6.996, 18.611], [9.294, 6.815, 14.562], [6.768, 8.181, 16.896], [7.954, 2.198, 15.53], [3.358, 8.368, 14.624]]}, "structure_after_r2SCAN": {"cell_angstrom": [10.5, 10.5, 29.0], "elements": "Si O Si O O O O O O Si O O O O Si Si O Si O Si O O O O Si O Si Si O O Si O O Si Si Si O O O Si O Si O O O Si Si Si Si O O O O O O O O O O O Si Si O O Si O O Si O O O O O O O Hf Hf O O Hf O O O Hf O O Hf O Hf O O Hf O Hf O O Hf Hf O O Hf O O Hf O O O O Hf Hf Hf O O O O O Hf O Hf O O O O O O O O Hf Hf O O O Hf Hf Hf O O O O O O Hf Hf O Ti O Nb O Ti O O Ti O Nb O Ti O O O O O O O Ti O O Ti O O", "tags": "0001010000110101000111100111100111110110010100100001100100011101111000111121211111212121212121111122121121212222111221222221121112212212122212221111111111111111111111111", "positions_angstrom": [[9.522, 5.212, 6.36], [1.116, 10.161, 7.571], [8.882, 2.516, 6.354], [0.598, 8.8, 12.793], [2.77, 6.05, 5.528], [7.13, 0.471, 12.969], [8.828, 3.955, 5.577], [6.67, 3.954, 8.926], [2.35, 8.626, 5.646], [1.227, 9.735, 5.981], [0.642, 6.183, 12.97], [8.717, 5.216, 12.523], [7.623, 1.512, 6.086], [4.407, 8.317, 9.976], [9.323, 7.994, 6.3], [3.367, 4.41, 9.107], [2.025, 3.406, 5.266], [4.542, 7.228, 8.811], [2.175, 1.933, 7.316], [3.004, 0.779, 11.172], [6.168, 1.999, 10.798], [0.63, 1.892, 9.318], [4.081, 1.366, 12.292], [5.944, 7.46, 7.992], [6.15, 8.318, 6.612], [2.898, 9.749, 11.622], [9.736, 5.692, 13.655], [9.889, 8.128, 9.408], [2.916, 0.64, 9.52], [8.635, 5.38, 7.728], [1.447, 2.0, 5.859], [8.31, 0.621, 10.665], [5.558, 6.132, 14.166], [7.38, 1.421, 11.709], [9.052, 3.936, 11.618], [1.129, 2.848, 10.554], [1.71, 0.561, 5.138], [4.286, 3.135, 9.449], [4.907, 8.282, 12.484], [3.375, 7.465, 6.096], [9.518, 6.581, 5.518], [4.801, 4.937, 14.959], [7.717, 8.217, 6.192], [4.222, 5.761, 9.458], [3.365, 7.484, 7.722], [2.111, 4.739, 6.242], [0.979, 7.446, 11.975], [8.258, 4.146, 8.703], [6.875, 0.624, 7.253], [3.033, 4.495, 7.537], [9.944, 7.774, 7.806], [3.255, 5.492, 15.203], [0.086, 3.49, 11.59], [5.924, 9.937, 6.705], [8.842, 2.826, 7.951], [10.265, 9.734, 9.59], [4.935, 7.755, 5.641], [0.576, 4.932, 6.74], [10.242, 9.147, 5.612], [0.203, 7.278, 10.521], [8.648, 10.052, 9.56], [5.805, 2.653, 9.368], [5.98, 1.523, 8.245], [8.307, 8.444, 9.799], [3.702, 8.379, 11.418], [8.857, 4.441, 10.12], [8.171, 2.738, 12.198], [1.67, 0.915, 8.468], [10.326, 1.927, 5.982], [8.086, 10.448, 8.098], [2.036, 4.094, 9.996], [2.563, 7.255, 11.656], [2.574, 8.656, 18.0], [8.197, 6.534, 20.129], [0.936, 4.768, 23.842], [9.47, 3.048, 16.138], [7.941, 6.213, 22.312], [6.091, 1.889, 17.688], [10.015, 7.134, 18.196], [9.743, 8.182, 19.911], [5.462, 4.596, 16.436], [0.893, 1.068, 20.199], [6.184, 2.378, 21.836], [9.902, 2.394, 19.629], [0.929, 2.325, 23.779], [4.154, 3.511, 18.77], [2.685, 3.62, 23.418], [0.973, 6.278, 20.086], [6.186, 3.627, 23.422], [4.74, 7.435, 16.386], [4.439, 10.019, 23.839], [0.596, 5.221, 18.236], [9.683, 7.62, 21.821], [2.657, 7.425, 19.693], [6.141, 9.541, 18.035], [0.73, 8.789, 15.733], [7.646, 0.228, 14.864], [2.614, 10.441, 19.637], [6.189, 10.347, 22.025], [7.942, 10.025, 23.836], [6.004, 2.375, 19.621], [2.689, 5.091, 22.027], [7.755, 6.803, 17.075], [6.113, 8.692, 19.885], [9.686, 10.346, 22.015], [9.2, 4.731, 17.024], [2.684, 2.37, 21.831], [7.906, 1.732, 20.038], [4.439, 0.962, 22.316], [9.689, 8.874, 23.405], [0.937, 0.959, 22.304], [9.678, 2.374, 21.825], [9.691, 1.969, 17.7], [4.088, 8.974, 20.068], [8.086, 9.199, 19.943], [7.937, 2.332, 23.788], [4.439, 6.21, 22.315], [2.782, 6.018, 18.014], [2.69, 8.873, 23.409], [6.199, 7.626, 21.83], [2.693, 7.619, 21.826], [2.691, 10.343, 22.018], [4.433, 4.771, 23.847], [2.357, 3.293, 13.953], [1.141, 8.959, 20.034], [0.938, 7.577, 23.774], [1.308, 3.476, 18.95], [9.513, 7.606, 16.263], [4.806, 5.421, 18.406], [7.949, 7.582, 23.787], [6.188, 5.098, 22.033], [4.518, 1.069, 20.167], [7.937, 0.966, 22.31], [0.938, 6.205, 22.308], [2.533, 7.531, 16.392], [4.432, 2.328, 23.792], [6.6, 4.418, 19.025], [4.444, 7.578, 23.785], [7.938, 4.776, 23.843], [9.688, 5.092, 22.022], [4.236, 6.158, 20.194], [6.194, 8.875, 23.415], [9.684, 3.622, 23.414], [0.94, 10.019, 23.829], [2.699, 2.767, 17.821], [9.686, 0.307, 14.48], [4.92, 7.921, 14.337], [9.461, 4.399, 19.358], [8.048, 5.526, 18.642], [1.8, 1.765, 11.55], [10.221, 4.345, 14.477], [5.65, 2.53, 16.122], [2.248, 0.582, 14.371], [3.65, 1.838, 14.11], [5.299, 1.095, 14.961], [1.608, 4.532, 15.006], [3.7, 2.562, 16.189], [2.553, 1.05, 18.029], [8.287, 9.199, 16.226], [4.986, 3.526, 14.197], [6.214, 9.077, 15.013], [0.915, 6.206, 16.206], [1.207, 3.554, 16.483], [0.756, 9.91, 14.287], [6.005, 7.119, 18.654], [9.077, 6.843, 14.513], [6.474, 8.222, 16.937], [7.708, 2.168, 15.53], [3.129, 8.332, 14.595]]}, "run_times": ["melt and quench of 2 cells with the learned potential PET-MAD, 64 runs (169 atoms): 2,472 to 5,498 s each on 4 vCPUs (AMD EPYC, Intel Xeon).", "r²SCAN relaxation, 127 runs (169 atoms): 113 to 826 s each on 16 vCPUs (AMD EPYC, Intel Xeon).", "HSE06 single point, 4 runs (169 atoms): 507 to 950 s each on 16 vCPUs (AMD EPYC, Intel Xeon)."]}